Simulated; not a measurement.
{"formula": "Cu2AuBr8", "space_group": "C2/m", "property": "magnetic ground state among collinear orders", "method": {"name": "r²SCAN+U+rVV10 (U = 3 eV on Cu)", "program": "dft", "known_error": "It can choose the wrong order, or give one to a crystal that really has none, and on three antiferromagnets of divalent Cu in our tests, r²SCAN with a U made the strongest coupling 1.3 to 1.9 times the measured one. Its competing phases and elements may have used any of our builds. Put on one zero, their energies agreed within 0.13 meV per atom in nine of ten, but about one magnetic run in fifty ended in another state."}, "notes": ["The moments are spins alone, and a site's is that within a sphere whose radius is about 0.4 of its atom's shortest bond.", "A label such as Br1 counts that element's sites, in the structure's order.", "The values with spin–orbit coupling rest on a further run, with no atom moved and the spins started along c. All the others leave it out."], "caution": "Some of these results are doubtful; see the notes after them.", "structure": {"cell": {"a": 11.556, "b": 9.684, "c": 6.042, "beta": 102.88}, "sites": [["Cu", "4i", 0.2261, 0, 0.7089], ["Au", "2a", 0, 0, 0], ["Br", "4i", 0.2677, 0, 0.3514], ["Br", "4i", 0.4356, 0, 0.8007], ["Br", "8j", 0.0986, 0.1787, 0.8156]], "relaxed_in": "r²SCAN+U+rVV10 (U = 3 eV on Cu)", "starting_structure": "a calculated one from the Alexandria database"}, "values": {"magnetic_order": "ferromagnetic", "kind_of_order_is_decided_in_this_method": false, "net_moment_μB_per_formula_unit": 1.0, "magnetisation_T": 0.035, "site_moments_μB": {"Cu": 0.27, "Br1": 0.09}, "with_spin_orbit": {"sizes_of_spin_moments_μB": {"Cu": 0.26}, "net_spin_moment_μB_per_formula_unit": 0.98}, "without_it_on_the_same_k_points": {"sizes_of_spin_moments_μB": {"Cu": 0.27}, "net_spin_moment_μB_per_formula_unit": 1.0}, "list_of_orders": [{"order": "spins opposed in all of the Cu–Cu pairs at 5.27 Å and half at 5.55 Å", "energy_meV_per_magnetic_atom": -0.2}, {"order": "spins opposed in none of the Cu–Cu pairs at 5.27 Å and all at 5.55 Å", "energy_meV_per_magnetic_atom": -0.1}, {"order": "parallel spins", "energy_meV_per_magnetic_atom": 0}, {"order": "spins opposed in all of the Cu–Cu pairs at 5.27 Å and all at 5.55 Å", "energy_meV_per_magnetic_atom": 0.9}]}, "ground_state": {"method": "r²SCAN+U+rVV10", "program": "dft", "energy_above_hull_meV_per_atom": 111}, "notes_on_the_results": {"notes": ["By their coarse meshes of k-points, the list's energies can be several meV off.", "The magnetic order is undecided, since the lowest states are too close to rank with confidence. One of them has opposed spins and no net moment, and the values are for another.", "No state is clearly lower than this one, of those found from 19 collinear starts. The list's distances and energies, per Cu, are from rougher runs with fewer k-points, on the structure relaxed from parallel spins. With the full k-points, and relaxed only where that promised a gain, the best other state lies 0.2 meV per Cu lower. That is so slight that parallel spins are shown by convention. The gap depends on the order: in r²SCAN+U+rVV10 and on the same k-points, another state, with opposed spins and no net moment, has a gap that is 0.07 eV wider. In the rougher runs, an opposed order at +1.1 meV per Cu has a gap in r²SCAN+U+rVV10 that is 0.16 eV wider than parallel spins'. The list leaves out further states, from +1.1 up.", "The electrons with a U may settle in several states, and this is the lowest that a search found in this cell.", "Where a spin is spread over several atoms, as here, the gap in r²SCAN+U+rVV10 was mostly from a tenth to nearly all of HSE06's in our tests."]}}